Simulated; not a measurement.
{"formula": "Y2Rh5InB2", "space_group": "P4/mbm", "property": "Bader charges", "method": {"name": "r²SCAN, with Bader's analysis of the density", "program": "our DFT code", "known_error": "In our tests on over 100 crystals, our DFT code's and VASP's mean charges of an element differed by 0.01 e in the median, and by about 0.3 e at most, in perchlorates, where our DFT code's match a calculation with all the electrons."}, "notes": ["Sites are numbered by element in the order of the structure's list, and are given only where an element's atoms differ by 0.05 e or more.", "A Bader charge is not an oxidation state: in a salt it's usually smaller, and in an alloy it also counts how the atoms share the space.", "Our own script averages the atoms' charges, and gives any maximum of the density on a bond between two like atoms of a non-metal or metalloid to those atoms.", "Electrons between the atoms, as in an electride, count as an atom's unless the density has a maximum there."], "structure": {"cell": {"a": 9.612, "c": 3.203}, "sites": [["Y", "4g", 0.176, 0.676, 0], ["Rh", "2c", 0, 0.5, 0.5], ["Rh", "8j", 0.0705, 0.2269, 0.5], ["In", "2a", 0, 0, 0], ["B", "4g", 0.3793, 0.8793, 0]], "relaxed_in": "r²SCAN", "starting_structure": "a calculated one from the Alexandria database"}, "values": {"mean_charges_e": {"Y": 1.71, "Rh": -0.69, "In": 0.38, "B": -0.17}, "charges_of_unlike_sites_e": {"Rh1": -0.53, "Rh2": -0.73}, "mean_basin_volumes_Å3": {"Y": 13.3, "Rh": 17.7, "In": 16.8, "B": 8.1}}, "ground_state": {"method": "r²SCAN", "program": "our DFT code", "energy_above_hull_meV_per_atom": 0, "magnetic_order": "none"}, "run_times": {"this_property": ["Our DFT code, r²SCAN single point with Bader charges (20 atoms, 288 k-points): 11 s on 16 vCPUs (AMD EPYC)."]}}